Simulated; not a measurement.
{"formula": "Zr5Pb3", "space_group": "P6_3/mcm", "property": "relaxed structure and ground state", "method": {"name": "HSEsol", "program": "dft", "in_general": "The crystal is relaxed with density functional theory in a plane-wave PAW code, using HSEsol, a hybrid of PBEsol with a quarter of exact exchange at short range, with spin. DFT starts from a learned potential's guess (PET-MAD or PET-OMat) where that lies near the starting structure, and from the starting structure too where the guess goes far. A few collinear magnetic orders are tried wherever a moment survives, and the relaxation keeps the starting symmetry unless such an order lowers it. All this is at 0 K, for perfectly ordered crystals, without zero-point energy, spin–orbit coupling, a Hubbard U or long-range dispersion forces. Here r²SCAN relaxes each crystal first and searches its magnetic orders. HSEsol then relaxes it again on a coarser k-mesh, and its energy is corrected to the usual mesh by the change that r²SCAN shows between the two. In HSE06, where we tested it, that leaves an error of about 2 meV per atom in an insulator, and up to 20 in a metal. Where both functionals give a crystal no moments and a gap of over 0.15 eV, and r²SCAN shows that the coarser mesh displaces its structure, that is corrected in the same way.", "caveats": ["HSEsol keeps HSE06's screening length, which HSE06's authors chose partly by its agreement with 13 solids' measured band gaps."]}, "notes": ["HSEsol began from r²SCAN's result, and ran on a coarser k-mesh. Its energy is corrected to the usual mesh by the change that r²SCAN shows between the two, which in a metal leaves it uncertain by 5 to 20 meV per atom."], "structure": {"cell": {"a": 8.522, "c": 5.79}, "sites": [["Zr", "4d", "1/3", "2/3", 0], ["Zr", "6g", 0.2486, 0, 0.25], ["Pb", "6g", 0.6095, 0, 0.25]], "relaxed_in": "HSEsol", "starting_structure": "a measured one from the Crystallography Open Database", "before_relaxation": {"space_group": "P6_3/mcm", "cell": {"a": 8.529, "c": 5.852}, "sites": [["Zr", "4d", "1/3", "2/3", 0], ["Zr", "6g", 0.25, 0, 0.25], ["Pb", "6g", 0.61, 0, 0.25]]}}, "values": {"volume_Å3_per_atom": 22.76, "density_g_per_cm3": 9.83, "formation_energy_eV_per_atom": -0.439, "band_gap_eV": 0.0, "magnetic_order": "none"}, "measured": ["Measured at an unlisted temperature: a = 8.529 Å and c = 5.852 Å (Monatshefte für Chemie 84, 169, 1953; COD 1522609). The relaxed volume is 1.2% smaller. In the measured cell, the relaxed fractional coordinates put every atom within 0.02 Å of its measured place."], "notes_on_the_results": {"notes": ["Relaxed Zr₅Pb₃: space group P6_3/mcm, 16 atoms in the primitive cell, 22.76 Å³ per atom, 9.83 g/cm³", "Neighbours: Zr1 has 8 Zr (2 at 2.89 and 6 at 3.57 Å) and 6 Pb at 3.00 Å. Zr2 has 5 Pb (2 at 2.92, 1 at 3.08 and 2 at 3.14 Å) and 10 Zr (4 at 3.57, 4 at 3.59 and 2 at 3.67 Å). Pb has 9 Zr at 2.92 to 3.14 Å and 2 Pb at 3.44 Å.", "Formation energy: −0.439 eV per atom, from ω-Zr (space group P6/mmm; HSEsol puts this form 12 meV per atom lower than hcp Zr) and fcc Pb (space group Fm-3m).", "Magnetism: no moments. No lower state with moments came from a search in r²SCAN.", "r²SCAN had relaxed the crystal to 23.61 Å³ per atom.", "Band gap (HSEsol): none, so it is a metal."]}, "run_times": {"this_calculation": ["r²SCAN single point, 11 runs (16 atoms): from 7 s (45 k-points) to 67 s (96 k-points, spin-polarised, light settings) on 4 vCPUs (Intel Xeon), summing to 5.4 min.", "r²SCAN single point, 3 runs (16 atoms, 96 k-points, spin-polarised, light settings): 17 to 58 s each on 16 vCPUs, summing to 1.7 min.", "r²SCAN relaxation (16 atoms, 175 k-points, 5 steps): 11 s on 16 vCPUs (AMD EPYC).", "HSEsol relaxation (16 atoms, 45 k-points, 5 steps): 5.3 min on 16 vCPUs (AMD EPYC).", "Together these used 2.3 vCPU-hours."]}}